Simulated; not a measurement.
{"formula": "CsLi2Ca2Br7", "space_group": "I4/mmm", "property": "effective masses", "method": {"name": "r²SCAN+rVV10 without spin–orbit coupling or phonons, as the bare bands' conductivity masses, averaged over each edge's carriers at 300 K", "program": "The DFT code and BoltzTraP2 26.3.1", "known_error": "In our tests against HSE06 with spin–orbit coupling, r²SCAN's mean masses were 8% off for the electrons of 12 semiconductors and 13% off for the holes of nine, which were mostly too light."}, "notes": ["A carrier's mass is the harmonic mean over directions.", "The distance to the next band is the least at one k-point, among the states within 0.1 eV of the edge.", "Values are capped at 50 mₑ. A heavier mass is only rough, and the interpolation's noise can make it far too light.", "Coordinates of k are in the reciprocal axes of the conventional cell.", "The remaining notes are on the crystal's structure and ground state.", "The gap of a halide in r²SCAN+rVV10 is typically 25 to 35% too narrow, by our tests."], "caution": "Some of these results are doubtful; see the notes after them.", "values": {"electron_mass_mₑ": 0.67, "electron_masses_by_direction_mₑ": {"in the ab plane": 0.57, "along c": 1.0}, "electron_density_of_states_mass_mₑ": 1.4, "effective_density_of_conduction_states_at_300_K_per_cm3": 4.2e+19, "conduction_bottom_at": "Γ", "distance_to_the_next_conduction_band_eV": 0.0, "hole_mass_mₑ": 2.1, "hole_masses_by_direction_mₑ": {"in the ab plane": 1.4, "along c": "over 50"}, "hole_density_of_states_mass_mₑ": 4.3, "effective_density_of_valence_states_at_300_K_per_cm3": 2.2e+20, "valence_top_at": "zone-boundary point k = (0.5, 0.5, 0)", "distance_to_the_next_valence_band_eV": 0.0}, "structure": {"cell": {"a": 5.662, "c": 22.386}, "sites": [["Cs", "2a", 0, 0, 0], ["Li", "4d", 0, 0.5, 0.25], ["Ca", "4e", 0, 0, 0.3741], ["Br", "2b", 0, 0, 0.5], ["Br", "4e", 0, 0, 0.2477], ["Br", "8g", 0, 0.5, 0.1259]], "relaxed_in": "r²SCAN+rVV10", "starting_structure": "a calculated one from the Alexandria database"}, "ground_state": {"method": "r²SCAN+rVV10", "program": "dft", "energy_above_hull_meV_per_atom": 18, "magnetic_order": "none"}, "notes_on_the_results": {"notes": ["Two bands meet at the conduction bottom, to within 5 meV.", "Holes, whose edge lies at the zone-boundary point k = (0.5, 0.5, 0): 1.39 mₑ in the ab plane and 1100 along c, with a harmonic mean of 2.08. Their density-of-states mass, with all bands and valleys, is 4.28 mₑ. At the edge's own wavevector, the next band lies 0.01 eV lower. Among the states within 0.1 eV of the edge, that vertical distance falls to zero.", "HSE06 puts the valence top at zone-boundary point k = (0.5, 0.5, 0.5), so the holes' masses may differ from these."]}, "run_times": {"this_property": ["r²SCAN+rVV10 single point with band energies, 2 runs (12 atoms, 25 k-points): 12 s (bands at 1 k-point) and 24 s (bands at 22 k-points) on 4 vCPUs (Intel Xeon).", "r²SCAN+rVV10 single point with band energies, 5 runs (12 atoms, 25 k-points): from 15 s (bands at 136 k-points) to 25 s (bands at 320 k-points) on 16 vCPUs (Intel Xeon), summing to 97 s.", "BoltzTraP2, band interpolation and Boltzmann transport (12 atoms, 11 bands, 535 irreducible k-points): 8 s on 4 vCPUs (AMD EPYC).", "Together these used 29 vCPU-minutes."]}}